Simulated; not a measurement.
{"formula": "Cs2CuBrCl6", "space_group": "I4/mmm", "property": "band gap under pressure", "method": {"name": "r²SCAN+rVV10, from cells of slightly less and more volume with the shape and atoms relaxed, at 0 K", "program": "dft", "known_error": "In our tests of r²SCAN on nine mostly stiff crystals without moments, the gap's dE/d ln V was on average 1.0 eV from the measured one and its dE/dP 7 meV per GPa, though a soft crystal's error per GPa can be many times that."}, "notes": ["The remaining notes are on the crystal's structure and ground state.", "r²SCAN+rVV10 puts Cu's and Ag's filled d levels too high, so such a compound's gap is typically 1 to 2 eV too narrow, and can close."], "structure": {"cell": {"a": 7.488, "c": 10.471}, "sites": [["Cs", "4d", 0, 0.5, 0.25], ["Cu", "2a", 0, 0, 0], ["Br", "2b", 0, 0, 0.5], ["Cl", "4e", 0, 0, 0.2722], ["Cl", "8h", 0.2067, 0.2067, 0]], "relaxed_in": "r²SCAN+rVV10", "starting_structure": "a calculated one from the Alexandria database"}, "values": {"gap_slope_with_pressure_meV_per_GPa": -62.4, "gap_slope_with_log_volume_eV": 1.15, "least_direct_gap_slope_with_log_volume_eV": 1.15, "hydrostatic_bulk_modulus_GPa": 18.5}, "ground_state": {"method": "r²SCAN+rVV10", "program": "dft", "energy_above_hull_meV_per_atom": 0, "band_gap_eV": 0.74, "magnetic_order": "none"}, "notes_on_the_results": {"notes": ["With 2% less and more volume (steps of 0.02 in ln V), and the shape and atoms relaxed, the pressure changes by +0.40 and −0.34 GPa, which is a bulk modulus of 18.5 GPa. Each 1% of volume changes a by 0.31% and c by 0.38%.", "The r²SCAN+rVV10 gap changes by −24 meV when squeezed and by +23 meV when stretched, so dE/d ln V is 1.15 eV and dE/dP is −62.4 meV per GPa.", "The gap stays direct, so the least direct gap has nearly the same slope."]}, "run_times": {"this_property": ["r²SCAN+rVV10 relaxation in a fixed cell, 5 runs (10 atoms, 5×5×5 k-mesh): from 4 s (1 step) to 10 s (3 steps) on 16 vCPUs, summing to 33 s.", "r²SCAN+rVV10 single point with band energies, 3 runs (10 atoms, 75 k-points, bands at 35 k-points): 22 to 23 s each on 4 vCPUs (Intel Xeon), summing to 68 s.", "Together these used 13 vCPU-minutes."]}}